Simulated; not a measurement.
{"series": "Zr(cyclo[CCHCHCHCH])* → Zr* + cyclo[CCHCHCHCH]*, on the clean faces of conductors", "what_changes": "the face", "about": "These values are gathered from the members' own records, and the series may have further members that aren't given here. A pair of members is compared in the methods that have both. The methods disagree on it if two put it in opposite orders, each by more than any stated margin, and it's otherwise too close to tell if one is within that margin. Signs are counted likewise. A percentage is null where the mean size is within the margin. Agreement between methods doesn't show that they're right.", "quantities": [{"quantity": "the reaction's energy, in eV", "methods_and_checks": ["Plane-wave PAW DFT. rev-vdW-DF2 made the structures and vibrations, from starts that learned potentials proposed, and r²SCAN+rVV10, optB88-vdW and RPBE are single points on those structures. optB88-vdW is close kin to rev-vdW-DF2, so their agreement shows little, and RPBE has no dispersion, so it binds large fragments too weakly. A star marks what is adsorbed. Each fragment is alone in its cell on a clean face, where a film that grows is crowded and rough. Energies are electronic, with no zero-point energy unless they say so. Against 9 binding energies of H, O and small molecules on Ru, Rh and Ir, derived from measurements, the mean absolute error was 0.33 eV (29% of the mean size) in rev-vdW-DF2, 0.49 (43%) in r²SCAN+rVV10, 0.33 (29%) in optB88-vdW and 0.29 (25%) in RPBE. In rev-vdW-DF2, all of them were too strong. RPBE's error is mostly that of NH₃ and two alkanes, which it binds too weakly or not at all. In rev-vdW-DF2, 7 differences between them of over 0.2 eV (0.61 on average) were 25% off, and 100% had the right sign. So rev-vdW-DF2 missed our pass mark (0.2 eV and 25%, with differences under 50% off and 85% right in sign). Trends between faces are barely tested. No measured case had a halogen, a precursor or a large ligand, or was on Mo or a compound. In all 26 whole reactions that were checked against tabulated enthalpies (of metal halides, carbonyls and RuO₄), all four methods put the way from the gaseous precursor to the film too far uphill, by a mean 1.6 to 1.9 eV a molecule (47% to 57% of the mean size). Their spread doesn't show this error, and how it's shared among the steps is unknown."], "members": [{"member": "D0₂₃-ZrAl₃(110)", "rev-vdW-DF2": 1.69, "r²SCAN+rVV10": 1.77, "optB88-vdW": 1.63, "RPBE": 1.57}, {"member": "ZrSi₂(021)", "rev-vdW-DF2": 0.97, "r²SCAN+rVV10": 1.06, "optB88-vdW": 0.95, "RPBE": 1.01}], "agreement": {"margin": 0.05, "all methods but RPBE": {"on_each_member's_sign": {"agree": 2, "disagree": 0}, "on_each_pair's_order": {"agree": 1, "disagree": 0}}, "all methods": {"on_each_member's_sign": {"agree": 2, "disagree": 0}, "on_each_pair's_order": {"agree": 1, "disagree": 0}}, "r²SCAN+rVV10 against rev-vdW-DF2": {"on_each_member's_sign": {"agree": 2, "disagree": 0}, "on_each_pair's_order": {"agree": 1, "disagree": 0}, "mean_difference": 0.085, "mean_absolute_difference_as_percent_of_the_mean_size": 6.4, "mean_absolute_difference_in_changes_between_members_as_percent_of_their_mean_size": 1.4}, "optB88-vdW against rev-vdW-DF2": {"on_each_member's_sign": {"agree": 2, "disagree": 0}, "on_each_pair's_order": {"agree": 1, "disagree": 0}, "mean_difference": -0.04, "mean_absolute_difference_as_percent_of_the_mean_size": 3.0, "mean_absolute_difference_in_changes_between_members_as_percent_of_their_mean_size": 5.6}, "RPBE against rev-vdW-DF2": {"on_each_member's_sign": {"agree": 2, "disagree": 0}, "on_each_pair's_order": {"agree": 1, "disagree": 0}, "mean_difference": -0.04, "mean_absolute_difference_as_percent_of_the_mean_size": 6.0, "mean_absolute_difference_in_changes_between_members_as_percent_of_their_mean_size": 22.2}}}, {"quantity": "the barrier, as the rise from the reactants to the highest of them, the top and the products, in eV", "methods_and_checks": ["Plane-wave PAW DFT. rev-vdW-DF2 made the structures and vibrations, from starts that learned potentials proposed, and r²SCAN+rVV10, optB88-vdW and RPBE are single points on those structures. optB88-vdW is close kin to rev-vdW-DF2, so their agreement shows little, and RPBE has no dispersion, so it binds large fragments too weakly. A star marks what is adsorbed. Each fragment is alone in its cell on a clean face, where a film that grows is crowded and rough. Energies are electronic, with no zero-point energy unless they say so. Against 15 barriers of small molecules on Ru, Rh, Ir and NiAl, derived from measurements (three are those of functionals that match molecular beams, one of them RPBE), the mean absolute error was 0.41 eV (46% of the mean size) in rev-vdW-DF2, 0.50 (55%) in r²SCAN+rVV10, 0.35 (39%) in optB88-vdW and 0.16 (18%) in RPBE. On average rev-vdW-DF2 put the 7 from the gas 0.56 eV (77%) too low, the 5 splittings on the surface 0.29 eV (31%) too low and the 3 recombinations 0.28 eV (22%) too high. In rev-vdW-DF2, 29 differences between them of over 0.2 eV (0.87 on average) were 58% off, and 86% had the right sign. So rev-vdW-DF2 missed our pass mark (0.2 eV and 25%, with differences under 50% off and 85% right in sign). RPBE met it. Trends between faces are barely tested. No measured case had a halogen, a precursor or a large ligand, or was on Mo or a silicide. In all 26 whole reactions that were checked against tabulated enthalpies (of metal halides, carbonyls and RuO₄), all four methods put the way from the gaseous precursor to the film too far uphill, by a mean 1.6 to 1.9 eV a molecule (47% to 57% of the mean size). Their spread doesn't show this error, and how it's shared among the steps is unknown."], "members": [{"member": "D0₂₃-ZrAl₃(110)", "rev-vdW-DF2": 2.29, "r²SCAN+rVV10": 2.48, "optB88-vdW": 2.25, "RPBE": 2.3}, {"member": "ZrSi₂(021)", "rev-vdW-DF2": 2.36, "r²SCAN+rVV10": 2.5, "optB88-vdW": 2.29, "RPBE": 2.18}], "agreement": {"margin": 0.05, "all methods but RPBE": {"on_each_member's_sign": {"agree": 2, "disagree": 0}, "on_each_pair's_order": {"agree": 0, "disagree": 0, "too_close_to_tell": 1}}, "all methods": {"on_each_member's_sign": {"agree": 2, "disagree": 0}, "on_each_pair's_order": {"agree": 0, "disagree": 1}}, "r²SCAN+rVV10 against rev-vdW-DF2": {"on_each_member's_sign": {"agree": 2, "disagree": 0}, "on_each_pair's_order": {"agree": 0, "disagree": 0, "too_close_to_tell": 1}, "mean_difference": 0.165, "mean_absolute_difference_as_percent_of_the_mean_size": 7.1, "mean_absolute_difference_in_changes_between_members_as_percent_of_their_mean_size": 71.4}, "optB88-vdW against rev-vdW-DF2": {"on_each_member's_sign": {"agree": 2, "disagree": 0}, "on_each_pair's_order": {"agree": 0, "disagree": 0, "too_close_to_tell": 1}, "mean_difference": -0.055, "mean_absolute_difference_as_percent_of_the_mean_size": 2.4, "mean_absolute_difference_in_changes_between_members_as_percent_of_their_mean_size": 42.9}, "RPBE against rev-vdW-DF2": {"on_each_member's_sign": {"agree": 2, "disagree": 0}, "on_each_pair's_order": {"agree": 0, "disagree": 1}, "mean_difference": -0.085, "mean_absolute_difference_as_percent_of_the_mean_size": 4.1, "mean_absolute_difference_in_changes_between_members_as_percent_of_their_mean_size": 271.4}}}]}